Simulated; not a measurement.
{"what": "The passage of one Ir atom through monolayer 1T-SnS₂ with two S vacancies, one in each face and as close as they can be.", "series": ["Metals through monolayer 1T-SnS₂ with two S vacancies, one in each face and as close as they can be (the metal changes)", "Ir through openings in monolayer 1T-SnS₂ (the opening changes)", "Ir through sheets with two chalcogen vacancies, one in each face and as close as they can be (the sheet changes)"], "method": "Plane-wave PAW DFT in our DFT code, with a smooth cutoff about 570 eV, Gaussian smearing of 0.01 eV, a dipole correction and a search for lower electronic states at each minimum and top. Structures, and every value that names no other method, are from r²SCAN+rVV10 on Γ alone, at its own lattice constant. The values of HSE06+rVV10, rev-vdW-DF2, RPBE are single points at those structures, and not their own minima or saddles. HSE06's rVV10 has our DFT code's own fitted damping. RPBE has no dispersion. Each value under energies includes the change that r²SCAN+rVV10 gave on a Γ-centred 3×3 k-mesh. The periodic cell is neutral, with one guest, and the sheet free-standing, with no substrate, metal film or field. Energies are static, with no zero-point or thermal terms, and with collinear spin and no spin–orbit coupling.", "search": "The learned potential PET-MAD-S 1.6 proposed the structures: it dropped the atom on up to ten spots of each face (or of one, where they're alike) and put it at 16 random places in the sheet, all within 3.4 Å of the defect's middle, and relaxed 15 ways through, of which 3 had their minima relaxed in DFT. The minima and tops given here were then relaxed in r²SCAN+rVV10, with every atom free and the cell fixed, the tops by a climbing elastic band. The atom was also dropped into the widest channel in r²SCAN+rVV10 itself. The path is the lowest over all those hops, which may be joined through copies by symmetry. Hops that looked far lower than the highest weren't climbed. No path was tried on which the atom stays behind in place of one of the sheet's, so a lower route may exist.", "lab_check": "The barriers are unchecked, as we found no measured one for a metal's passage through a known opening. Against related measurements, mostly on supported sheets or bulk crystals, r²SCAN+rVV10 missed two of our marks. Taking a top under the free atom's energy plus 0.3 eV as passable, it gave 4 of 5 reported outcomes (3 of them inferred with DFT's help), but not the only one that was blocked, Au at bilayer silica. For K on graphene it gave a binding 46% (0.46 eV) stronger, and a height just over 7% lower, than those on graphite, against marks of 25% and 7%. It met our marks on 6 bond lengths in graphene's holes (1.2% off on average; 4 are EXAFS fits of N-doped carbon powders) and on adatoms' sites and magnetism (5 of 6 right, but not Co's site).", "known_errors": "The search can miss a lower path or minimum. A second one, with other random starts and twice the effort, moved 5 of 58 random cases' barriers by over 0.1 eV: one down by 0.4 eV (53%), and four up by 8 to 14%. Another learned potential led DFT to a barrier over 0.1 eV lower in 2 of 27 (by 4 to 5%), and to such a deeper minimum in 1 of 28 (by 7% of its binding). Cells about twice as large moved 10 barriers by 0.05 eV on average (1.5% of their mean, but 45% of the smallest), and their binding energies by up to 7%, though the cases that depend most on the k-mesh weren't among them. In 4 cases VASP, on the same structures, differed by up to 0.02 eV in the barrier (at most 8%) and up to 0.13 eV in the binding energy (29% of that one).", "definitions": "A minimum counts if the guest has pulled none of the sheet's atoms from its place and lies within 4.2 Å of the defect's axis, or else only where no other was found. A landing is the lowest such one that an atom dropped from that side relaxed into, which can lie within the sheet, or at which the proposed paths stopped at over 2.0 Å from the middle on that side, if the way from there has the same top. A barrier is the path's top over that landing, so it leaves out the energy to get away again afterwards. The binding energy is the free atom's and the empty sheet's, less that of the deepest minimum that counts, which needn't lie on the path. A height is over the sheet's middle plane, as that lies about the atom. The solid metal is fcc Ir. An atom is out of its place if it has lost over half of its bonds or, except at a landing, if the guest has taken its site. Such exchanges weren't searched for, and can lie much deeper.", "empty_sheet": {"cell": "Sn16S30", "unstrained_lattice_constant_A": 3.655, "faces_are_alike": true, "widest_straight_channel_radius_to_the_nuclei_A": 2.09, "cell_moment_muB": {"r²SCAN+rVV10": 0.0, "HSE06+rVV10": 0.0, "rev-vdW-DF2": 0.0, "RPBE": 0.0}, "highest_filled_and_lowest_empty_level_from_the_upper_vacuum_eV": {"r²SCAN+rVV10": [-6.17, -5.03], "HSE06+rVV10": [-6.42, -4.85]}, "about": "This is the lowest form that was found from starts near the plain cut. One whose atoms have hopped to other sites could be lower.", "largest_move_as_the_opening_relaxed_A": 0.64}, "free_atom_moment_muB": {"r²SCAN+rVV10": 3.0, "HSE06+rVV10": 3.0, "rev-vdW-DF2": 3.0, "RPBE": 3.0}, "energies": {"binding_energy_eV": {"r²SCAN+rVV10": 7.25, "HSE06+rVV10": 7.17, "rev-vdW-DF2": 7.14, "RPBE": 6.01}, "top_over_the_free_atom_eV": {"r²SCAN+rVV10": -4.95, "HSE06+rVV10": -4.63, "rev-vdW-DF2": -4.88, "RPBE": -3.81}, "deepest_minimum_over_the_solid_metal_eV": {"r²SCAN+rVV10": 0.33}, "deepest_minimum_over_an_adatom_on_the_perfect_sheet_eV": {"r²SCAN+rVV10": -1.58, "HSE06+rVV10": -1.8, "rev-vdW-DF2": -1.01, "RPBE": -1.02}, "top_over_an_adatom_on_the_perfect_sheet_eV": {"HSE06+rVV10": 0.74, "rev-vdW-DF2": 1.25, "RPBE": 1.18}}, "landing_from_above": {"height_A": 0.79, "nearest_neighbours_A": {"S": [2.36, 2.36], "Sn": [2.48, 2.53, 2.53]}, "guest_hirshfeld_moment_muB": 0.04, "guest_bader_charge_e": -0.38, "sheet_bonds_made": ["S–Sn from 2.97 to 2.48 Å"], "largest_move_of_a_sheet_atom_A": 0.92, "cell_moment_muB": {"r²SCAN+rVV10": 1.0, "HSE06+rVV10": 1.0, "rev-vdW-DF2": 1.0, "RPBE": 1.0}, "highest_filled_and_lowest_empty_level_from_the_upper_vacuum_eV": {"r²SCAN+rVV10": [-5.91, -5.42], "HSE06+rVV10": [-6.11, -5.26]}}, "top_of_the_path": {"nearest_neighbours_A": {"Sn": [2.5, 2.51, 2.56]}, "guest_hirshfeld_moment_muB": 0.27, "guest_bader_charge_e": -0.63, "largest_move_of_a_sheet_atom_A": 0.66, "cell_moment_muB": {"r²SCAN+rVV10": 1.0, "HSE06+rVV10": 1.0, "rev-vdW-DF2": 1.0, "RPBE": 1.0}, "highest_filled_and_lowest_empty_level_from_the_upper_vacuum_eV": {"r²SCAN+rVV10": [-5.57, -5.13], "HSE06+rVV10": [-5.67, -4.96]}, "energy_of_bending_the_sheet_alone_eV": 0.99}, "path": {"about": "From above to below, in r²SCAN+rVV10, without the finer mesh. Energies count from the landing from above, and the images' include the smearing's entropy.", "steps": [{"minimum_eV": 0.0, "height_A": 0.79, "nearest_neighbours_A": {"S": [2.36, 2.36], "Sn": [2.48, 2.53, 2.53]}}, {"hop": "climbed", "top_eV": 1.61, "images_height_A": [0.79, 0.87, 0.82, 0.5, 0.4], "images_eV": [0.0, 0.16, 0.67, 1.61, 1.39], "images_cell_moment_muB": [1.0, 1.0, 1.0, 1.0, 1.0]}, {"minimum_eV": 1.39, "height_A": 0.4, "nearest_neighbours_A": {"S": [2.35, 2.36, 2.49], "Sn": [2.48, 2.58, 2.6]}}, {"hop": "climbed", "top_eV": 1.95, "images_height_A": [0.4, 0.26, 0.12, -0.08, -0.4, -0.38], "images_eV": [1.39, 1.57, 1.95, 1.93, 0.97, 0.63], "images_cell_moment_muB": [1.0, 1.0, 1.0, 1.0, 1.0, 1.0]}, {"minimum_eV": 0.63, "height_A": -0.38, "nearest_neighbours_A": {"S": [2.29, 2.39, 2.53], "Sn": [2.68, 2.76, 2.85]}}, {"hop": "climbed", "top_eV": 2.18, "images_height_A": [-0.38, -0.75, -1.27, -1.3, -1.42, -1.39, -1.45, -1.47], "images_eV": [0.63, 0.81, 1.45, 2.18, 2.11, 2.12, 1.35, 1.13], "images_cell_moment_muB": [1.0, 1.0, 1.0, 1.0, 1.0, 1.0, 1.0, 1.0]}, {"minimum_eV": 1.13, "height_A": -1.47, "nearest_neighbours_A": {"S": [2.39, 2.39], "Sn": [2.5, 2.7, 2.7]}}, {"hop": "climbed", "top_eV": 2.19, "images_height_A": [-1.47, -1.42, -1.4, -1.4, -1.31, -0.75], "images_eV": [1.13, 1.61, 2.13, 2.19, 1.61, 0.81], "images_cell_moment_muB": [1.0, 1.0, 1.0, 1.0, 1.0, 1.0]}, {"minimum_eV": 0.81, "height_A": -0.75, "nearest_neighbours_A": {"S": [2.36, 2.4], "Sn": [2.52, 2.69, 2.74]}}, {"hop": "climbed", "top_eV": 1.88, "images_height_A": [-0.75, -0.96, -0.7, -0.73, -0.79], "images_eV": [0.81, 1.88, 0.81, 0.13, 0.0], "images_cell_moment_muB": [1.0, 1.0, 1.0, 1.0, 1.0]}, {"minimum_eV": 0.0, "height_A": -0.79, "nearest_neighbours_A": {"S": [2.36, 2.36], "Sn": [2.48, 2.53, 2.53]}}], "crosses_this_far_from_the_axis_A": 1.2, "higher_paths_tops_eV": [2.44, 2.65]}, "structures": {"about": "Cartesian positions in Å, from r²SCAN+rVV10, of the guest and of 24 of the sheet's atoms about its way.", "cell": [[14.62, 0.0, 0.0], [-7.31, 12.662, 0.0], [0.0, 0.0, 17.0]], "empty": ["Sn -0.93 1.43 -0.62", "Sn -2.73 4.71 -0.12", "S -0.83 3.43 1.08", "S -2.94 2.68 -1.66", "Sn 2.73 -4.71 0.12", "Sn 0.93 -1.43 0.62", "S 2.94 -2.68 1.66", "S 0.83 -3.43 -1.08", "Sn 2.96 1.70 -0.58", "S 4.48 0.63 1.28", "S 2.75 -0.53 -1.54", "Sn 0.91 4.70 -0.26", "S 2.71 3.53 1.17", "S 1.10 2.77 -1.89", "Sn 4.54 -1.55 -0.04", "S -4.83 -2.78 1.72", "Sn -4.54 1.55 0.04", "S -2.75 0.53 1.54", "S -4.48 -0.63 -1.28", "Sn -0.91 -4.70 0.26", "S 0.95 -5.84 1.61", "Sn -2.96 -1.70 0.58", "S -1.10 -2.77 1.89", "S -2.71 -3.53 -1.17"], "landing_from_above": ["Ir -1.00 -0.58 0.77", "Sn -0.84 1.73 -0.27", "Sn -2.74 4.76 0.02", "S -0.86 3.64 1.38", "S -2.80 2.65 -1.46", "Sn 2.75 -4.76 0.02", "Sn 1.07 -1.59 -0.27", "S 2.72 -2.56 1.38", "S 0.89 -3.75 -1.47", "Sn 2.82 1.63 -0.13", "S 4.59 0.50 1.44", "S 2.84 -0.55 -1.66", "Sn 0.93 4.77 -0.06", "S 2.72 3.73 1.44", "S 0.94 2.73 -1.66", "Sn 4.60 -1.58 -0.06", "S -4.64 -2.68 1.42", "Sn -4.49 1.55 0.20", "S -2.92 0.36 1.78", "S -4.62 -0.48 -1.50", "Sn -0.90 -4.67 0.20", "S 0.98 -5.78 1.56", "Sn -2.99 -1.73 -0.16", "S -1.14 -2.71 1.78", "S -2.72 -3.76 -1.50"], "top_of_the_path": ["Ir -0.75 -0.55 -1.37", "Sn -1.08 1.61 -0.18", "Sn -2.76 4.76 -0.01", "S -0.88 3.57 1.38", "S -2.85 2.71 -1.55", "Sn 2.74 -4.75 0.05", "Sn 0.90 -1.65 0.17", "S 2.77 -2.61 1.53", "S 0.90 -3.67 -1.38", "Sn 2.81 1.59 -0.22", "S 4.54 0.55 1.43", "S 2.76 -0.57 -1.53", "Sn 0.93 4.73 -0.06", "S 2.73 3.62 1.40", "S 0.91 2.64 -1.57", "Sn 4.58 -1.56 -0.03", "S -4.52 -2.61 1.44", "Sn -4.60 1.57 0.02", "S -2.78 0.60 1.51", "S -4.57 -0.50 -1.46", "Sn -0.93 -4.74 0.10", "S 0.93 -5.81 1.52", "Sn -2.65 -1.53 0.02", "S -0.94 -2.72 1.65", "S -2.71 -3.72 -1.43"]}, "run_times": ["relaxation with r²SCAN+rVV10 in our DFT code (3 atoms): 7 s on 8 vCPUs (AMD EPYC).", "starting structures, relaxed by the learned potential PET-MAD-S 1.6 (46 atoms): 40 s on 4 vCPUs (AMD EPYC).", "r²SCAN+rVV10 relaxations in our DFT code, with searches for lower electronic states, 29 runs (46 to 47 atoms): 23 to 379 s each on 16 vCPUs (AMD EPYC).", "a search for resting places and paths, by the learned potential PET-MAD-S 1.6 (47 atoms): 656 s on 8 vCPUs (AMD EPYC).", "r²SCAN+rVV10 climbing elastic band in our DFT code, with a search for lower electronic states at its top, 11 runs (47 atoms): 373 to 1,006 s each on 16 vCPUs (AMD EPYC).", "single points in our DFT code, with searches for lower electronic states, by r²SCAN+rVV10, rev-vdW-DF2, RPBE, 4 runs (1 to 47 atoms): 139 to 945 s each on 16 vCPUs (AMD EPYC).", "HSE06+rVV10 single point in our DFT code, started from r²SCAN+rVV10's, with searches for lower electronic states, 3 runs (1 to 47 atoms): 18 to 53 s each on one H200.", "HSE06+rVV10 single point in our DFT code, started from r²SCAN+rVV10's, with searches for lower electronic states (47 atoms): 23 s on one H100.", "single points in our DFT code, with searches for lower electronic states, by r²SCAN+rVV10 (46 atoms): 289 s on 16 vCPUs (AMD EPYC).", "r²SCAN+rVV10 relaxation of the solid metal in our DFT code (1 atoms): 9 s on 8 vCPUs (AMD EPYC)."]}